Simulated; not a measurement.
{"formula": "CuInSeS", "space_group": "I2_12_12_1", "property": "quasiparticle band gap", "method": {"name": "G₀W₀ from HSE06 with the DFT code's correction for the incomplete basis, without phonons or spin–orbit coupling, but for the values that name the coupling", "program": "The DFT code, with the basis correction from", "known_error": "In our tests on 40 compounds of Cu, G₀W₀ from HSE06 with the basis correction and the self-energy's diagonal alone missed 27 measured band gaps by 0.2 eV on average (by 5% in the median) and by 0.9 at worst, and was too wide in 20 and too narrow in 7. It lay from 0.15 eV above to 0.96 eV above the 13 measured optical gaps, which excitons can lower, and differed from them by 14% in the median. Spin–orbit coupling was included in 1 of those tests."}, "notes": ["For the gap with spin–orbit coupling, each band edge is moved as the coupling moves it in r²SCAN."], "values": {"band_gap_eV": 1.25, "gap_type": "direct", "valence_top_at": "Γ", "conduction_bottom_at": "Γ", "least_direct_gap_eV": 1.25, "numerical_error_eV": 0.25, "quasiparticle_weight_at_valence_top": 0.74, "quasiparticle_weight_at_conduction_bottom": 0.79, "gap_between_the_same_states_in_HSE06_eV": 0.99, "gap_between_the_same_states_with_bare_exchange_eV": 8.0, "band_gap_with_spin_orbit_eV": 1.24, "least_direct_gap_with_spin_orbit_eV": 1.24}, "measured": ["Measured on InCuSeS (alloy, I-42d): band gap 1.2 eV.", "Measured on CuInSSe (I-42d): band gap 1.25 eV (powder, diffuse reflectance)."], "structure": {"cell": {"a": 5.654, "b": 5.663, "c": 11.411}, "sites": [["Cu", "4c", 0, 0.25, 0.1399], ["In", "4c", 0, 0.25, 0.6274], ["Se", "4b", 0.25, 0.464, 0], ["S", "4a", 0.2276, 0, 0.25]], "relaxed_in": "r²SCAN", "starting_structure": "a calculated one from the Materials Project"}, "ground_state": {"method": "r²SCAN", "program": "dft", "energy_above_hull_meV_per_atom": 5, "band_gap_eV": 0.2, "magnetic_order": "none"}, "notes_on_the_results": {"notes": ["On 75 k-points, with the screening and the empty bands cut off at 100 eV, G₀W₀'s gap is an unconverged 0.81 eV between the final edge states. Extrapolating the mesh, from 32 and 75 points, changes that by +0.04 eV. The DFT code's own correction for the incomplete basis, taken from two further runs on that finer mesh, one without it and one with it and with the program's own choice of bands and screening cutoff, changes it by +0.40 eV. The numerical error is about ±0.25 eV, mostly from the basis. The basis's share of that error isn't measured for this crystal, but is taken as 40% of the correction, and at least 0.25 eV.", "The compact d levels of Cu converge very slowly with the basis in GW, so where they form a band edge, the gap rests on the DFT code's correction for that basis, and may be off by a few tenths of an eV.", "Spin–orbit coupling changes r²SCAN's gap by under 0.02 eV.", "With the coupling, r²SCAN's least direct gap is 0.19 eV. Its bands are taken not to be inverted, since the states on the gap's two sides don't exchange their weights on the elements.", "As is usual, this G₀W₀ takes only the self-energy's diagonal, and linearises the quasiparticle equation. The weights Z are from the runs without the basis correction.", "The DFT code gives the quasiparticle levels and their correction for the basis, and our own scripts extrapolate them in k-points and interpolate them onto a denser mesh of k-points."]}, "run_times": {"this_property": ["G₀W₀@HSE06 quasiparticle energies with their ground state, 2 runs (8 atoms, 469 bands, 100 eV screening cutoff): 50 s (32 k-points) and 84 s (75 k-points) on 16 vCPUs (AMD EPYC).", "r²SCAN single point with band energies, 2 runs (8 atoms): 11 s (75 k-points, bands at 8 k-points) and 14 s (128 k-points, bands at 17 k-points) on 4 vCPUs (AMD EPYC).", "G₀W₀@HSE06 quasiparticle energies without the basis correction, with their ground state (8 atoms, 75 k-points, 469 bands, 100 eV screening cutoff): 8.9 min on 4 vCPUs (Intel Xeon).", "G₀W₀@HSE06 quasiparticle energies with the basis correction, with their ground state (8 atoms, 75 k-points, 298 bands, 100 eV screening cutoff): 6.8 min on 4 vCPUs (Intel Xeon).", "r²SCAN+SOC single point with band energies, 2 runs (8 atoms, 75 k-points): 13 s (bands at 8 k-points) and 29 s (with a search for the band edges over many further k-points) on 16 vCPUs (AMD EPYC).", "Together these used 1.9 vCPU-hours."]}}